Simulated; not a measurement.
{"formula": "Ni2MnGe", "space_group": "Fm-3m", "property": "phonon-limited electrical resistivity", "method": {"name": "An attempt at harmonic phonons and their coupling to each spin's electrons by linear response in PBEsol, without spin–orbit coupling", "program": "dft", "known_error": "It leaves out magnons and disorder of the spins, and in our tests it gave 0.24 to 0.79 times the measured resistivities of seven magnets that are ordered at 300 K, and Fe's current a polarisation of 21%, against 77% measured in a film (arXiv:2412.20531)."}, "notes": ["It's in PBEsol since we don't run r²SCAN's linear response on magnets.", "The remaining notes are on the crystal's structure and ground state.", "r²SCAN can give a metal moments that are too large, or that the real one lacks, and can choose the wrong order."], "values": {"resistivity_300K_microohm_cm": null}, "structure": {"cell": {"a": 5.767}, "sites": [["Ni", "8c", 0.25, 0.25, 0.25], ["Mn", "4a", 0, 0, 0], ["Ge", "4b", 0.5, 0.5, 0.5]], "relaxed_in": "r²SCAN", "starting_structure": "a calculated one from the Materials Project"}, "measured": ["The measured Curie temperature of its Mn atoms is 300 K, from the magnetisation, on a polycrystal with some Ni₅Mn₄Ge₃ (Adem et al., arXiv:1408.4241, 2014)."], "ground_state": {"method": "r²SCAN", "program": "dft", "energy_above_hull_meV_per_atom": 24, "magnetic_order": "ferromagnetic"}, "notes_on_the_results": {"notes": ["No value is given. In PBEsol it has an imaginary harmonic phonon, of 4.9i meV at q = (0.67, 0.67, 0) in the reciprocal axes of the cell that is given. In this magnetic order the crystal may distort, or be held by its atoms' own motion, or the functional may be wrong. A mode this small can also come from too few k-points. In that phonon, Ni has 64% of the atoms' mean square displacement, Mn 19% and Ge 18%. Of the mean square motion between Ni and its nearest neighbours (Mn and Ge), 2% is along the bonds and the rest across them. The run stops at the first phonon past about 2.5i meV, so any that it hadn't reached may be more strongly imaginary. For the linear response, the crystal was first relaxed again in PBEsol, where its volume is 2.6% smaller. The moments within its atoms' spheres are 13% below the ground state's, and its net moment is 3.82 μB per formula unit, against the ground state's 4.34."]}, "run_times": {"this_property": ["PBEsol single point (4 atoms, 6×6×6 k-mesh, spin-polarised): 5 s on 4 vCPUs (AMD EPYC).", "PBEsol relaxation, 2 runs (4 atoms, spin-polarised): 8 s (9×9×9 k-mesh, 5 steps) and 20 s (17×17×17 k-mesh, 4 steps) on 4 vCPUs (AMD EPYC).", "PBEsol DFPT electron–phonon coupling with its ground state and Boltzmann resistivity, stopped early after an imaginary phonon (4 atoms, 9×9×9 k-mesh, 3×3×3 q-mesh, spin-polarised): 3.9 min on 16 vCPUs (AMD EPYC).", "Together these used 65 vCPU-minutes."]}}